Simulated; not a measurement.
{"formula": "NiPd5", "space_group": "P-62m", "property": "magnetic moments under pressure", "method": {"name": "r²SCAN, from cells of slightly less and more volume with the shape and atoms relaxed, at 0 K", "program": "dft", "known_error": "In our tests of r²SCAN on three strongly magnetic metals, the net moment's fall with pressure was within 12% of the measured one in two of them, but three times too small in YFe₂, and in 29 crystals whose d ln m/d ln V was 1 or more, another meta-GGA found no magnetic order in half, and typically differed by a factor of two in the rest."}, "notes": ["The remaining notes are on the crystal's structure and ground state.", "r²SCAN can give a metal moments that are too large, or that the real one lacks, and can choose the wrong order."], "caution": "Some of these results are doubtful; see the notes after them.", "values": {"log_moment_slope_with_log_volume": 0.12, "hydrostatic_bulk_modulus_GPa": 177}, "structure": {"cell": {"a": 4.714, "c": 4.518}, "sites": [["Ni", "1a", 0, 0, 0], ["Pd", "2c", "1/3", "2/3", 0], ["Pd", "3g", 0.3301, 0, 0.5]], "relaxed_in": "r²SCAN", "starting_structure": "a calculated one from the Alexandria database"}, "ground_state": {"method": "r²SCAN", "program": "dft", "energy_above_hull_meV_per_atom": 52, "magnetic_order": "ferromagnetic"}, "notes_on_the_results": {"notes": ["With 2% less and more volume (steps of 0.02 in ln V), and the shape and atoms relaxed, in the same magnetic order, the pressure changes by +3.73 and −3.35 GPa, which is a bulk modulus of 177 GPa. Each 1% of volume changes a by 0.33% and c by 0.35%.", "The integral of the spin density's size, which is 0.50 μB per atom, changes by −0.24% when squeezed and by +0.23% when stretched, so d ln m/d ln V is 0.12. The net moment changes by −0.005 and +0.005 μB per formula unit.", "Its elastic constants didn't settle whether the structure is mechanically stable, and these results are for it with its symmetry kept.", "The remaining notes are on the crystal's structure and ground state.", "Another structure of this formula, one from Alexandria in space group P4/mmm, lies 48 meV per atom below the crystal.", "A distortion to a lower symmetry shifts atoms by up to 0.05 Å, which is averaged out in the structure that is given."]}, "run_times": {"this_property": ["r²SCAN relaxation in a fixed cell, 8 runs (24 atoms, 256 k-points, spin-polarised): from 2.2 min (2 steps) to 8.4 min (5 steps) on 16 vCPUs, summing to 32 min."]}}